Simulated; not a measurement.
{"series": "Exchange of X in AlMe2X with H2O, in the gas", "what_changes": "the ligand X", "about": "These values are gathered from the members' own records, and the series may have further members that aren't given here. A pair of members is compared in the methods that have both. The methods disagree on it if two put it in opposite orders, each by more than any stated margin, and it's otherwise too close to tell if one is within that margin. Signs are counted likewise. A percentage is null where the mean size is within the margin. Agreement between methods doesn't show that they're right.", "quantities": [{"quantity": "the reaction's enthalpy at 298 K, in kJ/mol", "methods_and_checks": ["Single points, in Gaussian bases, on PBE0-D3(BJ) structures, with shared vibrational and spin–orbit terms. CCSD(T) is in a triple-zeta basis, with MP2's correction to quadruple zeta. A member may never have been made. The check that follows covers only the members that are marked as within it. On 30 measured exchange enthalpies (nearly all the mean, per ligand, of replacing all of a centre's halides, methyls or hydrides with HF or water), ωB97M-V is off by a mean of 5 kJ/mol (11%), and passes the marks that were set beforehand."], "members": [{"member": "AlHMe2 (X = H)", "ωB97M-V": -130.5, "PBE0-D3(BJ)": -123.4, "r²SCAN-D4": -137.6, "ωB97M(2)": -130.1, "CCSD(T)": -133.2}, {"member": "AlMe3 (X = Me)", "ωB97M-V": -143.8, "PBE0-D3(BJ)": -137.7, "r²SCAN-D4": -148.4, "ωB97M(2)": -145.6, "CCSD(T)": -146.8}, {"member": "AlMe2Cl (X = Cl)", "ωB97M-V": 29.1, "PBE0-D3(BJ)": 34.3, "r²SCAN-D4": 29.2, "ωB97M(2)": 28.4, "CCSD(T)": 27.2}, {"member": "AlMe2(OiPr) (X = OiPr, isopropoxo)", "ωB97M-V": 0.9, "PBE0-D3(BJ)": 1.2, "r²SCAN-D4": 0.4, "ωB97M(2)": 1.3, "CCSD(T)": 2.4}], "agreement": {"margin": 4.0, "all methods": {"on_each_member's_sign": {"agree": 3, "disagree": 0, "too_close_to_tell": 1}, "on_each_pair's_order": {"agree": 6, "disagree": 0}}, "PBE0-D3(BJ) against ωB97M-V": {"on_each_member's_sign": {"agree": 3, "disagree": 0, "too_close_to_tell": 1}, "on_each_pair's_order": {"agree": 6, "disagree": 0}, "mean_difference": 4.68, "mean_absolute_difference_as_percent_of_the_mean_size": 6.1, "mean_absolute_difference_in_changes_between_members_as_percent_of_their_mean_size": 3.3}, "r²SCAN-D4 against ωB97M-V": {"on_each_member's_sign": {"agree": 3, "disagree": 0, "too_close_to_tell": 1}, "on_each_pair's_order": {"agree": 6, "disagree": 0}, "mean_difference": -3.02, "mean_absolute_difference_as_percent_of_the_mean_size": 4.0, "mean_absolute_difference_in_changes_between_members_as_percent_of_their_mean_size": 4.0}, "ωB97M(2) against ωB97M-V": {"on_each_member's_sign": {"agree": 3, "disagree": 0, "too_close_to_tell": 1}, "on_each_pair's_order": {"agree": 6, "disagree": 0}, "mean_difference": -0.425, "mean_absolute_difference_as_percent_of_the_mean_size": 1.1, "mean_absolute_difference_in_changes_between_members_as_percent_of_their_mean_size": 1.2}, "CCSD(T) against ωB97M-V": {"on_each_member's_sign": {"agree": 3, "disagree": 0, "too_close_to_tell": 1}, "on_each_pair's_order": {"agree": 6, "disagree": 0}, "mean_difference": -1.52, "mean_absolute_difference_as_percent_of_the_mean_size": 3.0, "mean_absolute_difference_in_changes_between_members_as_percent_of_their_mean_size": 2.2}}}, {"quantity": "the saddle point's enthalpy over the separate reactants at 298 K, in kJ/mol", "methods_and_checks": ["Single points, in Gaussian bases, on PBE0-D3(BJ) structures, with shared vibrational and spin–orbit terms. CCSD(T) is in a triple-zeta basis, with MP2's correction to quadruple zeta. A member may never have been made. The check that follows covers only the members that are marked as within it. A check on 9 measured activation energies (of β-hydride elimination from alkyls of B, Al and Ga, and of the decay of SiH4, Si2H6 and GeH4) missed its marks, as only 5 gave a saddle in PBE0. With ωB97M-V added for such saddles, 9 of the same cases give one, and ωB97M-V is off by a mean of 10 kJ/mol (6.3%), and most on Si2H6, whose saddle lies under its products. Its changes between like molecules are 83% off, and too few are clear for a verdict. Any complex of the two reactants isn't calculated here. Where a Lewis acid meets a base such as NH3 or H2O, the barrier from their complex can be higher by 100 kJ/mol or more."], "members": [{"member": "AlHMe2 (X = H)", "note": "The saddle lies below the separate reactants, which first bind to each other.", "ωB97M-V": -24.8, "PBE0-D3(BJ)": -34.1, "r²SCAN-D4": -46.6, "ωB97M(2)": -21.3, "CCSD(T)": -21.7}, {"member": "AlMe3 (X = Me)", "note": "The saddle lies below the separate reactants, which first bind to each other.", "ωB97M-V": -12.0, "PBE0-D3(BJ)": -21.2, "r²SCAN-D4": -31.8, "ωB97M(2)": -8.0, "CCSD(T)": -8.8}, {"member": "AlMe2Cl (X = Cl)", "note": "PBE0-D3(BJ) gave no saddle here that could be followed down to both sides, so for this barrier the structures and vibrations of the saddle and the reactants are ωB97M-V's. The saddle lies below the separate reactants, which first bind to each other. In enthalpy the saddle lies below the separate products, so parting those takes more than this barrier.", "ωB97M-V": -1.2, "PBE0-D3(BJ)": -3.5, "r²SCAN-D4": -11.0, "ωB97M(2)": 1.3, "CCSD(T)": 1.0}, {"member": "AlMe2(OiPr) (X = OiPr, isopropoxo)", "note": "The saddle lies below the separate reactants, which first bind to each other. In enthalpy the saddle lies below the separate products, so parting those takes more than this barrier.", "ωB97M-V": -56.5, "PBE0-D3(BJ)": -63.5, "r²SCAN-D4": -69.4, "ωB97M(2)": -53.8, "CCSD(T)": -55.2}], "agreement": {"margin": 4.0, "all methods": {"on_each_member's_sign": {"agree": 3, "disagree": 0, "too_close_to_tell": 1}, "on_each_pair's_order": {"agree": 6, "disagree": 0}}, "PBE0-D3(BJ) against ωB97M-V": {"on_each_member's_sign": {"agree": 3, "disagree": 0, "too_close_to_tell": 1}, "on_each_pair's_order": {"agree": 6, "disagree": 0}, "mean_difference": -6.95, "mean_absolute_difference_as_percent_of_the_mean_size": 29.4, "mean_absolute_difference_in_changes_between_members_as_percent_of_their_mean_size": 13.0}, "r²SCAN-D4 against ωB97M-V": {"on_each_member's_sign": {"agree": 3, "disagree": 0, "too_close_to_tell": 1}, "on_each_pair's_order": {"agree": 6, "disagree": 0}, "mean_difference": -16.1, "mean_absolute_difference_as_percent_of_the_mean_size": 68.0, "mean_absolute_difference_in_changes_between_members_as_percent_of_their_mean_size": 24.0}, "ωB97M(2) against ωB97M-V": {"on_each_member's_sign": {"agree": 3, "disagree": 0, "too_close_to_tell": 1}, "on_each_pair's_order": {"agree": 6, "disagree": 0}, "mean_difference": 3.18, "mean_absolute_difference_as_percent_of_the_mean_size": 13.4, "mean_absolute_difference_in_changes_between_members_as_percent_of_their_mean_size": 3.0}, "CCSD(T) against ωB97M-V": {"on_each_member's_sign": {"agree": 3, "disagree": 0, "too_close_to_tell": 1}, "on_each_pair's_order": {"agree": 6, "disagree": 0}, "mean_difference": 2.45, "mean_absolute_difference_as_percent_of_the_mean_size": 10.4, "mean_absolute_difference_in_changes_between_members_as_percent_of_their_mean_size": 3.7}}}]}